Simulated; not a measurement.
{"formula": "HgSbAs", "space_group": "P3m1", "property": "plasma frequency and Fermi velocity", "method": {"name": "r²SCAN+rVV10", "program": "The DFT code and BoltzTraP2 26.3.1", "known_error": "In our tests on 28 metals, its plasma frequencies missed the measured ones by 13% in the median and were mostly too high, most of all in the magnets Fe and FeSn, at 1.7 and 2.6 times the measured."}, "notes": ["BoltzTraP2 interpolated the bands from 351 irreducible k-points. The sums over the Fermi surface are at 300 K, without spin–orbit coupling. The plasma frequency is Drude's, unscreened. All electrons are taken to have one mean free path λ, which isn't calculated. Correlations that make electrons heavier are left out."], "values": {"plasma_frequency_eV": 5.32, "rms_fermi_velocity_1e5_m_per_s": 10.2, "resistivity_times_mean_free_path_1e-16_ohm_m2": 18.9, "lowest_plasma_frequency_eV": 5.06, "highest_plasma_frequency_eV": 5.81, "resistivity_times_mean_free_path_along_best_axis_1e-16_ohm_m2": 16.3, "resistivity_times_mean_free_path_along_worst_axis_1e-16_ohm_m2": 20.5}, "structure": {"cell": {"a": 3.986, "c": 5.601}, "sites": [["Hg", "1a", 0, 0, 0], ["Sb", "1b", "1/3", "2/3", 0.383], ["As", "1c", "2/3", "1/3", 0.6501]], "relaxed_in": "r²SCAN+rVV10", "starting_structure": "a calculated one from the Alexandria database"}, "ground_state": {"method": "r²SCAN+rVV10", "program": "dft", "energy_above_hull_meV_per_atom": 59, "magnetic_order": "none"}, "notes_on_the_results": {"notes": ["The plasma frequency is 5.06 eV in the ab plane and 5.81 along c, with a root mean square of 5.32. On their own k-mesh, these sums have 0.27 states per eV and atom at the Fermi level.", "The resistivity times λ is 20.5 × 10⁻¹⁶ Ω m² in the ab plane and 16.3 along c, with a harmonic mean of 18.9."]}, "run_times": {"this_property": ["r²SCAN+rVV10 single point with band energies, 3 runs (3 atoms, 700 k-points): from 16 s (bands at 131 k-points) to 21 s (bands at 351 k-points) on 4 vCPUs (AMD EPYC), summing to 54 s.", "BoltzTraP2, band interpolation and Boltzmann transport, 2 runs (3 atoms, 3 bands): 6 s (131 irreducible k-points) and 7 s (351 irreducible k-points) on 4 vCPUs (Intel Xeon).", "Together these used 4.5 vCPU-minutes."]}}